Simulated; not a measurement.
{"formula": "Ir2Si", "space_group": "Pnma", "property": "orbital make-up of the electronic states", "method": {"name": "r²SCAN, with Löwdin's projections of the states", "program": "our DFT code", "known_error": "In our tests on 61 crystals, our DFT code and VASP agreed within 0.05 eV on a centre and 1 point on a share nine times in ten, but another choice of orbitals often changes a share by 10 to 60% of itself, and typically moves a centre by 0.1 eV, or by 0.3 for an early metal's d and 0.7 for a metal's p."}, "notes": ["Our DFT code projects the states on free atoms' orbitals, made orthogonal by Löwdin's method, and our own script averages over energy, so counts and shares are approximate.", "A shell's centre is the mean energy of the middle 80% of its filled states, over all its element's atoms, and its marks are the means around their 10% and 90% points. Its count includes its share of the bonds, so a formally empty shell has one too.", "Energies are from the Fermi level, and states are counted down to −12 eV, or −17 for Si 3p. A shell may have gaps between its marks, so its centre is a mean and needn't be a level. Weight in a distant band can pull a mark far out, and the centre too.", "Densities of states are of both spins, and are converged to about 5%, except beside narrow peaks and in dips. Those at the Fermi level are averaged over about 0.1 eV, so beside a steep edge they take in its tail.", "The rest of the states lies in shells that aren't named, such as most elements' outer s, or in no orbital, as between the atoms. Most metals' empty p shells aren't projected on, so their neighbours' counts and shares take in part of that weight.", "These states are calculated without spin–orbit coupling, which would split Ir 5d.", "The remaining notes are on the crystal's structure and ground state.", "A real form can lie above another if it is made at high pressure or temperature. DFT can also misrank two forms, as r²SCAN puts rutile above anatase, and hcp Co above bcc."], "caution": "The crystal's structure or ground state is in some doubt; see the notes after the results.", "structure": {"cell": {"a": 5.281, "b": 3.985, "c": 7.669}, "sites": [["Ir", "4c", 0.0232, 0.25, 0.2], ["Ir", "4c", 0.1603, 0.25, 0.574], ["Si", "4c", 0.2064, 0.25, 0.8989]], "relaxed_in": "r²SCAN", "starting_structure": "a calculated one from the Materials Project"}, "values": {"filled_shells": {"Ir 5d": {"electrons_per_atom": 8.0, "centre_eV": -3.77, "lower_mark_eV": -7.0, "upper_mark_eV": -1.1}, "Si 3p": {"electrons_per_atom": 2.7, "centre_eV": -5.72, "lower_mark_eV": -8.6, "upper_mark_eV": -2.1}}, "states_at_the_fermi_level_per_eV_per_atom": 0.45, "mean_states_per_eV_per_atom_in_ranges_from_the_fermi_level": {"−1.5 to 0 eV": 0.62, "−0.3 to 0 eV": 0.37, "0 to 0.3 eV": 0.52, "0 to 1.5 eV": 0.39}, "shares_at_the_fermi_level_percent": {"Ir 5d": 87, "Si 3p": 6, "the rest": 7}, "states_at_the_fermi_level_per_eV_per_atom_of_its_element": {"Ir 5d": 0.58, "Si 3p": 0.078}}, "ground_state": {"method": "r²SCAN", "program": "our DFT code", "energy_above_hull_meV_per_atom": 75, "magnetic_order": "none"}, "notes_on_the_results": {"notes": ["Within 1.5 eV of the Fermi level the density of states, per eV and atom and averaged over about 0.1 eV, is highest (0.92) at −1.05 eV. Within 1.5 eV of the Fermi level it is lowest (0.22) at +1.35 eV.", "The remaining notes are on the crystal's structure and ground state.", "Another structure of this formula, one from Alexandria in space group Fm-3m, lies 43 meV per atom below the crystal."]}, "run_times": {"this_property": ["Our DFT code, r²SCAN single point with density of states (12 atoms, 315 k-points, 1,989-point k-mesh for the density of states): 42 s on 16 vCPUs (AMD EPYC)."]}}